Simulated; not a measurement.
{"material": "amorphous SiO₂/largely crystalline HfO₂ with an oxide layer of 75% Sc and 25% La", "family": "dipole layers between amorphous silica and largely crystalline hafnia", "design": {"dopant": "La", "codopant": "Sc", "share": 75}, "added_cations_1e14_per_cm2": {"La": 1.81, "Sc": 5.44}, "method": "Learned potentials made this structure. NEP89 quenched the two films, and PET-MAD relaxed them, and then, with every mass set to 25 u, melted the middle of the stack at 5000 K, held it at 3200 K for 4.5 ps, cooled it to 1400 K in 9 ps and then to 100 K, and relaxed it. r²SCAN at 500 eV (PAW, Γ point, dipole correction) then relaxed it for up to 12 steps, towards 0.12 eV/Å. Atoms tagged 0 stayed where the potentials put them, and those tagged 2 moved as one body. The undoped stacks' and crystalline oxides' values were calculated beforehand in the DFT code, with the same PAW files. A threshold shift is the vacuum step of a blank, which is the same stack with a layer of HfO₂, less this stack's.", "check_against_measurements": "This method missed its check: for six elements, differences between mean shifts were 0.32 V off, where 0.25 was allowed and predicting no change gives 0.44. That supports a large change's direction, and not its size. The other quantities are unchecked. Measured with Sc alone, in other stacks: −0.05 V for a whole film of its oxide, with fixed charge taken out (Adachi et al., ECS Transactions 11(4), 157, 2007).", "limits": "There is no silicon channel, gate metal or fixed charge, and the layer was put at the interface by hand. The potentials have no explicit long-range electrostatics. PET-MAD's energies favour large dipoles more than r²SCAN's do, so it probably exaggerates differences between layers. The slab's free faces can set its gap. The melt's height is fixed by an assumed volume for each oxide, which the added thickness mostly repeats.", "note": "This is one small glass. Its step scatters from glass to glass by 0.6 to 1.2 V, depending on the layer, so only the mean of many is a prediction. A state's shares are as the DFT code divides it among the atoms, and another division would give other shares.", "zero_of_the_shifts": "The blank only adds HfO₂ to HfO₂, which should shift nothing, yet its vacuum step lies 0.26 ± 0.05 V from that of the stack with no layer, for an unknown cause. So the zero of these shifts is unsure by about that much, and those from the blank were mostly more negative than the measured ones.", "threshold_shift_of_all_cells_V": {"mean": -0.344, "standard_error": 0.061, "cells": 128, "mean_from_the_stack_with_no_layer": -0.079}, "r2SCAN": {"vacuum_step_hafnia_less_silica_eV": -0.543, "slab_gap_eV": 3.928, "highest_filled_state_shares": {"O": 0.95, "Si": 0.0, "Hf": 0.04, "Sc": 0.0, "La": 0.0}, "lowest_empty_state_shares": {"O": 0.59, "Si": 0.4, "Hf": 0.0, "Sc": 0.02, "La": 0.0}, "threshold_shift_V": -1.045, "largest_force_left_eV_per_angstrom": 0.569, "dopants": {"La": {"effective_coordination_number": 5.01, "oxygen_bond_angstrom": 2.431, "share_of_its_oxygens_on_Si": 0.55, "share_of_its_oxygens_on_Hf": 0.45}, "Sc": {"effective_coordination_number": 5.07, "oxygen_bond_angstrom": 2.076, "share_of_its_oxygens_on_Si": 0.42, "share_of_its_oxygens_on_Hf": 0.54}}, "Si_O_Si_bridges": 41, "oxygens_on_one_Si": 13, "O_O_bonds": 0}, "structure_from_the_learned_potentials": {"cell_angstrom": [10.5, 10.5, 29.0], "elements": "O Si O O Si O O O O O O O Si Si O O Si Si O O Si O O O O O O Si Si O Si Si O Si Si Si O Si O O O Si Si O O O O O Si Si O O Si Si O O O O O O Si O O O O Si O O O O Si O O O O Hf O O Hf O O O O O O O Hf O O O O O O Hf O O O O Hf O O O Hf Hf O O Hf Hf O O O O O O O O Hf O Hf O Hf Hf O Hf O Hf O Hf O Hf Hf O Hf O O Hf O Hf Hf O O Hf O Hf Sc O O Sc O O O O O O O O Sc Sc O Sc Sc La O La", "tags": "11101010001001110000010010011111101100010101111100010010000101001011001012222211221111222121212211221211112221111112122212222121211121212221121111111111111111111111", "positions_angstrom": [[4.263, 4.112, 10.618], [1.131, 6.667, 14.304], [9.912, 3.692, 9.802], [10.174, 3.996, 5.25], [4.163, 0.897, 10.426], [6.128, 1.006, 5.728], [5.692, 1.437, 10.261], [4.032, 7.667, 8.352], [0.287, 7.834, 7.566], [8.171, 8.088, 7.916], [3.231, 9.163, 12.768], [9.475, 1.37, 5.642], [5.433, 10.312, 6.623], [3.769, 3.477, 9.317], [9.801, 8.908, 9.915], [10.308, 1.075, 10.59], [9.619, 8.668, 8.316], [2.504, 10.096, 6.884], [2.319, 4.42, 5.629], [2.261, 8.677, 6.082], [0.765, 8.012, 6.022], [7.05, 7.031, 9.993], [1.303, 0.606, 6.511], [10.314, 9.224, 5.411], [0.726, 8.014, 15.066], [5.412, 8.695, 6.305], [7.575, 3.194, 5.552], [3.448, 0.218, 13.233], [2.062, 8.371, 11.983], [3.409, 1.916, 9.3], [6.308, 7.313, 11.43], [9.217, 2.292, 10.411], [8.51, 2.708, 11.821], [4.936, 7.294, 7.048], [10.177, 4.132, 14.537], [7.717, 2.891, 13.241], [6.409, 2.52, 7.855], [6.594, 1.3, 8.916], [6.242, 6.45, 7.495], [8.558, 3.923, 14.235], [8.523, 5.543, 8.474], [10.017, 10.032, 11.098], [10.264, 0.127, 6.295], [8.087, 1.53, 9.482], [6.209, 3.455, 13.152], [4.939, 5.695, 14.221], [3.464, 1.131, 11.84], [2.233, 5.793, 15.069], [9.132, 2.937, 5.959], [0.816, 5.0, 5.883], [6.099, 10.469, 8.105], [10.289, 5.72, 14.133], [6.217, 2.586, 6.23], [9.75, 4.507, 8.348], [8.721, 10.102, 17.848], [9.269, 3.171, 7.563], [0.504, 5.069, 7.481], [4.152, 6.164, 6.171], [0.719, 6.55, 5.318], [4.286, 9.814, 10.135], [3.755, 4.588, 6.402], [6.419, 8.842, 11.842], [2.544, 9.824, 8.476], [3.454, 4.271, 7.965], [2.383, 8.011, 10.431], [7.463, 6.754, 8.488], [0.808, 9.462, 11.966], [8.904, 10.142, 12.249], [3.888, 0.28, 6.482], [4.923, 3.544, 5.903], [3.348, 8.735, 9.371], [9.679, 10.195, 7.758], [3.764, 5.811, 17.771], [2.771, 2.423, 21.73], [0.046, 2.415, 21.924], [4.176, 7.664, 22.22], [2.804, 0.666, 23.68], [8.055, 0.667, 23.681], [0.075, 4.129, 18.113], [3.634, 3.003, 15.261], [0.039, 5.911, 21.929], [8.049, 4.166, 23.695], [0.1, 3.95, 16.095], [4.299, 2.457, 18.241], [3.685, 9.36, 18.037], [6.959, 6.267, 12.551], [9.422, 4.162, 22.22], [2.8, 4.163, 23.69], [0.365, 0.66, 23.739], [5.853, 7.678, 16.305], [2.763, 5.909, 21.732], [6.826, 3.896, 19.479], [8.013, 5.909, 21.734], [7.931, 5.728, 19.606], [8.022, 2.425, 21.734], [0.046, 9.41, 21.921], [6.3, 9.075, 18.554], [3.865, 7.58, 19.983], [1.513, 2.414, 23.312], [8.052, 7.662, 23.685], [1.428, 0.706, 19.606], [5.611, 7.669, 23.75], [4.893, 7.672, 18.074], [0.051, 0.725, 18.03], [9.312, 2.437, 18.108], [9.271, 4.146, 20.133], [4.176, 4.166, 22.219], [6.764, 2.417, 23.317], [5.292, 9.414, 21.928], [5.737, 4.364, 16.512], [9.281, 0.654, 20.124], [8.871, 7.7, 19.757], [9.032, 5.551, 18.009], [3.925, 4.284, 20.082], [1.456, 4.118, 19.658], [0.361, 7.663, 23.744], [5.196, 4.318, 18.453], [5.615, 0.666, 23.742], [9.427, 7.66, 22.217], [5.608, 4.166, 23.748], [7.891, 9.679, 19.608], [4.181, 0.667, 22.216], [2.8, 7.662, 23.687], [6.759, 5.915, 23.32], [5.297, 2.418, 21.927], [8.106, 2.369, 19.673], [5.289, 5.917, 21.933], [2.348, 9.344, 19.582], [2.77, 9.413, 21.731], [2.404, 5.963, 19.574], [10.179, 7.537, 18.002], [6.723, 0.908, 19.553], [1.512, 9.41, 23.312], [1.493, 2.42, 17.738], [8.022, 9.413, 21.732], [2.674, 2.379, 19.517], [0.358, 4.161, 23.746], [9.432, 0.662, 22.214], [6.762, 9.414, 23.314], [3.89, 0.621, 20.095], [5.979, 0.623, 16.523], [1.508, 5.91, 23.316], [0.237, 0.834, 16.047], [3.912, 4.937, 15.653], [5.083, 0.49, 18.377], [2.262, 0.654, 14.22], [1.279, 7.609, 19.901], [7.272, 9.252, 16.525], [7.479, 1.498, 14.055], [4.97, 0.406, 13.816], [6.15, 6.25, 18.898], [1.627, 7.043, 12.772], [4.817, 6.725, 11.313], [0.606, 3.025, 13.852], [0.773, 9.267, 18.066], [7.774, 9.112, 14.595], [5.179, 5.075, 12.337], [5.538, 1.89, 15.082], [8.741, 7.76, 16.66], [1.619, 2.232, 15.402], [7.007, 10.134, 13.124], [7.239, 6.325, 14.94], [1.031, 6.007, 17.942], [10.249, 9.884, 14.404]]}, "structure_after_r2SCAN": {"cell_angstrom": [10.5, 10.5, 29.0], "elements": "O Si O O Si O O O O O O O Si Si O O Si Si O O Si O O O O O O Si Si O Si Si O Si Si Si O Si O O O Si Si O O O O O Si Si O O Si Si O O O O O O Si O O O O Si O O O O Si O O O O Hf O O Hf O O O O O O O Hf O O O O O O Hf O O O O Hf O O O Hf Hf O O Hf Hf O O O O O O O O Hf O Hf O Hf Hf O Hf O Hf O Hf O Hf Hf O Hf O O Hf O Hf Hf O O Hf O Hf Sc O O Sc O O O O O O O O Sc Sc O Sc Sc La O La", "tags": "11101010001001110000010010011111101100010101111100010010000101001011001012222211221111222121212211221211112221111112122212222121211121212221121111111111111111111111", "positions_angstrom": [[4.064, 4.259, 10.627], [1.167, 6.454, 14.28], [9.978, 3.689, 9.765], [10.174, 3.996, 5.25], [4.179, 0.903, 10.452], [6.128, 1.006, 5.728], [5.695, 1.462, 10.253], [4.032, 7.667, 8.352], [0.287, 7.834, 7.566], [8.171, 8.088, 7.916], [3.382, 9.052, 12.672], [9.475, 1.37, 5.642], [5.433, 10.312, 6.623], [3.657, 3.518, 9.356], [9.847, 8.882, 9.908], [10.433, 1.05, 10.332], [9.619, 8.668, 8.316], [2.504, 10.096, 6.884], [2.319, 4.42, 5.629], [2.261, 8.677, 6.082], [0.765, 8.012, 6.022], [7.082, 7.04, 9.988], [1.303, 0.606, 6.511], [10.314, 9.224, 5.411], [0.729, 7.505, 15.431], [5.412, 8.695, 6.305], [7.575, 3.194, 5.552], [3.57, 0.084, 13.227], [2.115, 8.416, 11.931], [3.384, 1.944, 9.372], [6.343, 7.568, 11.36], [9.319, 2.245, 10.288], [8.753, 2.547, 11.76], [4.936, 7.294, 7.048], [10.282, 3.894, 14.325], [7.76, 2.958, 12.97], [6.409, 2.52, 7.855], [6.594, 1.3, 8.916], [6.242, 6.45, 7.495], [8.646, 3.796, 14.094], [8.523, 5.543, 8.474], [10.138, 10.082, 10.993], [10.264, 0.127, 6.295], [8.105, 1.516, 9.439], [6.551, 3.841, 12.426], [5.042, 5.45, 14.085], [3.544, 1.092, 11.898], [2.383, 5.535, 14.693], [9.132, 2.937, 5.959], [0.816, 5.0, 5.883], [6.099, 10.469, 8.105], [10.4, 5.49, 13.927], [6.217, 2.586, 6.23], [9.75, 4.507, 8.348], [8.919, 9.697, 17.548], [9.269, 3.171, 7.563], [0.504, 5.069, 7.481], [4.152, 6.164, 6.171], [0.719, 6.55, 5.318], [4.269, 9.829, 10.114], [3.755, 4.588, 6.402], [6.51, 9.131, 11.572], [2.544, 9.824, 8.476], [3.454, 4.271, 7.965], [2.388, 7.946, 10.408], [7.463, 6.754, 8.488], [0.987, 9.607, 11.812], [9.074, 10.211, 12.18], [3.888, 0.28, 6.482], [4.923, 3.544, 5.903], [3.352, 8.726, 9.37], [9.679, 10.195, 7.758], [3.979, 5.446, 17.441], [3.008, 2.066, 21.426], [0.283, 2.058, 21.621], [4.412, 7.308, 21.917], [3.041, 0.309, 23.378], [8.292, 0.31, 23.378], [0.253, 3.789, 17.921], [3.616, 2.734, 15.065], [0.276, 5.554, 21.626], [8.286, 3.809, 23.392], [0.246, 3.684, 15.864], [4.491, 2.071, 17.921], [3.867, 9.006, 17.786], [6.968, 6.631, 12.555], [9.659, 3.805, 21.917], [3.036, 3.806, 23.387], [0.602, 0.303, 23.436], [5.958, 7.491, 16.0], [3.0, 5.552, 21.429], [7.049, 3.547, 19.13], [8.25, 5.552, 21.431], [8.166, 5.425, 19.276], [8.259, 2.068, 21.431], [0.283, 9.053, 21.618], [6.489, 8.702, 18.337], [4.128, 7.191, 19.69], [1.75, 2.057, 23.009], [8.289, 7.306, 23.382], [1.646, 0.366, 19.327], [5.848, 7.312, 23.446], [5.093, 7.341, 17.788], [0.205, 0.371, 17.821], [9.481, 2.089, 17.831], [9.493, 3.823, 19.797], [4.412, 3.809, 21.916], [7.001, 2.06, 23.014], [5.529, 9.057, 21.625], [5.832, 3.776, 16.147], [9.514, 0.291, 19.802], [9.044, 7.341, 19.457], [9.256, 5.265, 17.664], [4.172, 3.914, 19.766], [1.682, 3.771, 19.412], [0.598, 7.306, 23.441], [5.407, 3.946, 18.147], [5.852, 0.309, 23.439], [9.664, 7.304, 21.914], [5.845, 3.809, 23.445], [8.14, 9.267, 19.322], [4.418, 0.311, 21.913], [3.037, 7.305, 23.384], [6.996, 5.558, 23.017], [5.534, 2.061, 21.624], [8.275, 2.003, 19.387], [5.526, 5.56, 21.63], [2.522, 8.982, 19.317], [3.007, 9.056, 21.428], [2.613, 5.632, 19.308], [10.383, 7.18, 17.362], [6.95, 0.518, 19.325], [1.749, 9.053, 23.009], [1.633, 2.098, 17.476], [8.259, 9.056, 21.429], [2.882, 2.031, 19.224], [0.595, 3.804, 23.443], [9.669, 0.305, 21.911], [6.999, 9.057, 23.011], [4.087, 0.289, 19.832], [6.213, 0.325, 16.412], [1.745, 5.553, 23.013], [0.276, 0.529, 15.817], [3.972, 4.636, 15.435], [5.294, 0.091, 18.211], [2.306, 0.357, 14.173], [1.557, 7.249, 19.716], [7.387, 9.016, 16.273], [7.205, 1.688, 13.822], [5.04, 0.263, 13.862], [6.393, 5.862, 18.464], [1.409, 7.335, 12.909], [4.846, 6.987, 11.227], [0.671, 2.789, 13.604], [0.911, 8.9, 17.871], [8.029, 9.274, 14.424], [5.207, 5.254, 12.121], [5.579, 1.749, 15.241], [8.721, 7.378, 16.255], [1.646, 1.986, 15.225], [7.122, 10.254, 13.014], [7.361, 6.024, 14.745], [1.245, 5.651, 17.68], [10.402, 9.569, 14.23]]}, "run_times": ["melt and quench of 2 cells with the learned potential PET-MAD, 64 runs (164 atoms): 1,986 to 5,424 s each on 4 vCPUs (AMD EPYC, Intel Xeon).", "r²SCAN relaxation, 128 runs (164 atoms): 110 to 802 s each on 16 vCPUs (AMD EPYC, Intel Xeon).", "HSE06 single point, 4 runs (164 atoms): 373 to 626 s each on 16 vCPUs (AMD EPYC, Intel Xeon)."]}